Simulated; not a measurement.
{"formula": "Nb4GaGe", "space_group": "P4/mcc", "property": "optical response and colour of a metal", "method": {"name": "r²SCAN", "program": "dft", "known_error": "In our tests on 21 metals, its reflectance near 633 nm missed the measured one by 4 percentage points in the median, but by 19 to 28 in copper, TiN and AuAl₂, and in an earlier test by 38 in VN."}, "notes": ["The spectrum is that of independent particles, without local fields or spin–orbit coupling. The free electrons' damping isn't calculated, but taken as 0.1 eV. The transitions between bands are smeared by 0.1 eV, and their lifetimes, which would smooth peaks and dips, are left out.", "A reflectance is a flat surface's at normal incidence, and the colour is that of its mirror reflection in daylight. They and ε are means over polarisations. The film is free-standing and has that mean ε, and the sunlight is AM1.5G. The sphere is far smaller than the wavelength, and a value for a range is a mean over photon energy.", "The lowest plasmon is taken as the first energy at which ε₁ rises through zero with an ε₂ under 2, or under 5 if that zero is sharp. The strongest peak of energy loss can lie far higher. Over 8 eV ε₁ often grazes zero, so the plasmon can be many eV wide, and another zero could have counted. Its energy hasn't been tested against measurement."], "structure": {"cell": {"a": 6.242, "c": 5.244}, "sites": [["Nb", "8m", 0.1585, 0.3437, 0], ["Ga", "2a", 0, 0, 0.25], ["Ge", "2c", 0.5, 0.5, 0.25]], "relaxed_in": "r²SCAN", "starting_structure": "a calculated one from the Alexandria database"}, "values": {"unscreened_plasma_energy_of_free_electrons_eV": 3.71, "least_unscreened_plasma_energy_over_polarisations_eV": 3.03, "polarisation_of_plasmon_and_onset": "along c", "lowest_plasmon_eV": 19.28, "interband_onset_eV": null, "reflectance_percent": {"450 nm": 54, "550 nm": 54, "633 nm": 55, "650 nm": 55}, "permittivity_at_633_nm": {"ε1": 2.3, "ε2": 24}, "interband_ε2": {"0.5 eV": 52, "0.75 eV": 46, "1 eV": 34, "1.25 eV": 33, "1.5 eV": 31, "2 eV": 24, "3 eV": 16, "5 eV": 11}, "colour_CIELAB": {"L*": 79, "a*": 0, "b*": 0, "C*": 0}, "sunlight_absorbed_by_an_opaque_piece_percent": 42, "daylight_through_a_10_nm_film_percent": 19, "width_of_hyperbolic_range_eV": 0.0, "absorption_of_a_small_sphere_in_water_um2_per_um3": {"400 to 700 nm": 12, "700 to 1350 nm": 4.4}, "mean_interband_ε2_from_800_to_2500_nm": 38}, "ground_state": {"method": "r²SCAN", "program": "dft", "energy_above_hull_meV_per_atom": 59, "magnetic_order": "none"}, "notes_on_the_results": {"notes": ["The free electrons' plasma energy is 3.71 eV (3.0 across c and 4.8 along c). The plasmon is given for light polarised along c, where the crystal conducts best. That polarisation's ε₁ first rises through zero at 1.31 eV, but with an ε₂ of 26 that is too damped to count as a plasmon. The lowest zero that is sharp, or has little loss, is the plasmon at 19.28 eV.", "For light polarised along c, the ε₂ of the transitions between bands is already over 1 at 0.3 eV, the lowest energy that is looked at, so no onset is given. A clear window, in which it stays under 1 just above the plasmon, is looked for only where the plasmon lies under 5 eV.", "At 633 nm, depending on the polarisation, it reflects 57% across c and 52% along c, a contrast of 5 points.", "The absorption of a small sphere of it in water has no strong, clear peak between 0.5 and 5 eV, but rises to 42 μm² per μm³ by 5 eV. The sphere's plasmon needs ε₁ near −3.5 and a small ε₂.", "From 3.24 eV to 4.73 eV, ε₁ is negative for one polarisation and positive for another, and that is the widest of several such stretches. But to count as hyperbolic it has to be larger in size than ε₂ in both, and no such range is 0.05 eV wide. Within that stretch it comes nearest at 3.71 eV, where ε is −2.6 + 13i across c and 2.2 + 11i along c."]}, "run_times": {"this_property": ["r²SCAN single point with independent-particle optics (12 atoms, 300 k-points, 150-point k-mesh for the optics, 181 bands, k·p interpolation between the k-points): 98 s on 4 vCPUs (AMD EPYC)."]}}